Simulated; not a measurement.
{"formula": "IrSi3", "space_group": "P6_3mc", "property": "sound speeds, the Debye temperature, and rough estimates of the thermal conductivity", "method": {"name": "Christoffel's equation for sound, starting from the crystal as relaxed in rev-vdW-DF2", "program": "VASP 6.6.1", "in_general": "The elastic constants, from strained cells in the ground state's own method, give the speeds and the Debye temperature. Cahill's model gives the conductivity of a glass, and Slack's formula a rough one for the crystal, with no scattering calculated and the anharmonicity guessed from Poisson's ratio. In our test on 51 measured crystals, with r²SCAN's elastic constants, Slack's was typically off by a factor of 2.6, either way. The ground state's own program gives the stresses. Our own scripts fit the elastic constants to them, and apply the published formulas."}, "caution": "Some of these results are doubtful; see the notes after them.", "structure": {"cell": {"a": 4.776, "c": 6.369}, "sites": [["Ir", "2b", "1/3", "2/3", 0], ["Si", "6c", 0.1671, 0.8329, 0.3277]], "relaxed_in": "rev-vdW-DF2", "starting_structure": "a calculated one from the Materials Project"}, "values": {"longitudinal_sound_speed_of_a_polycrystal_in_km/s": null, "shear_sound_speed_of_a_polycrystal_in_km/s": null, "Debye_mean_of_the_sound_speeds_in_km/s": null, "highest_sound_speed_in_any_direction_in_km/s": null, "lowest_sound_speed_in_any_direction_in_km/s": null, "acoustic_impedance_of_a_polycrystal_in_MRayl": null, "Debye_temperature_from_the_elastic_constants_in_K": null, "least_lattice_thermal_conductivity_at_300_K_by_Cahill's_model_in_W/(m_K)": null, "lattice_thermal_conductivity_at_300_K_by_Slack's_formula_in_W/(m_K)": null}, "notes_on_the_results": {"notes": ["Sound, from the elastic constants by VASP's rev-vdW-DF2: there are no speeds to give.", "Stiffness: a strain of about 2% moves atoms by up to 0.44 Å, too far for the stresses to be taken as linear in it, so there are no reliable elastic constants. The crystal is very soft along that motion, or unstable. Atoms of the site Si move furthest, one of them roughly along c, under the strain ε₁ = −0.5%, ε₂ = −1.5%, ε₄ = −1.5%, ε₅ = +2.6%, ε₆ = −1.7% (x along a and y in the plane of a and b).", "A linear fit to the stresses all the same gives, in GPa, C₁₁ = 22.7, C₁₂ = 277, C₁₃ = 70.4, C₃₃ = 168, C₄₄ = −2.7 (atoms relaxed under strains of about 2%, x along a and y in the plane of a and b). By those the crystal would be mechanically unstable. These numbers may be far off, and don't count as results."]}, "run_times": {"this_calculation": ["The learned potential PET-OMat, finite-difference Hessian to precondition DFT's relaxation, 4 runs (8 atoms): 9 to 13 s each on 4 vCPUs (Intel Xeon), summing to 41 s.", "VASP, rev-vdW-DF2 relaxation in a fixed cell for the elastic constants, 4 runs (8 atoms, 2,156 k-points): from 2.8 min (3 steps) to 49 min (22 steps) on 16 vCPUs, summing to 87 min.", "Together these used 23 vCPU-hours."]}}